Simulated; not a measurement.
{"formula": "LiZnAcF6", "space_group": "P312", "property": "band gap", "method": {"name": "HSE06, without phonons or spin–orbit coupling, but for the values that name the coupling", "program": "dft"}, "notes": ["HSE06's band edges were sought on its k-mesh, at points where the ground state's bands lie at or near their edges, and where its own levels pointed to a narrower gap. So a place that symmetry doesn't fix is usually taken from those bands, and is only rough.", "The change that spin–orbit coupling makes to the gap is from HSE06 made self-consistent with it.", "Coordinates of k are in the reciprocal axes of the conventional cell."], "values": {"band_gap_eV": 7.74, "gap_type": "indirect, but nearly direct", "valence_top_at": "near k = (0, 0, 0.1)", "conduction_bottom_at": "Γ", "least_direct_gap_eV": 7.76, "least_direct_gap_at": "Γ", "band_gap_with_spin_orbit_eV": 7.65, "least_direct_gap_with_spin_orbit_eV": 7.66}, "structure": {"cell": {"a": 5.234, "c": 5.287}, "sites": [["Li", "1a", 0, 0, 0], ["Zn", "1c", "1/3", "2/3", 0], ["Ac", "1f", "2/3", "1/3", 0.5], ["F", "6l", 0.0367, 0.3334, 0.2185]], "relaxed_in": "r²SCAN", "starting_structure": "a calculated one from the Alexandria database"}, "ground_state": {"method": "r²SCAN", "program": "dft", "energy_above_hull_meV_per_atom": 74, "band_gap_eV": 6.07, "band_gap_with_spin_orbit_eV": 6.02, "magnetic_order": "none"}, "notes_on_the_results": {"notes": ["At their nearest, the two edges' k-points lie 0.11 Å⁻¹ apart."], "on_the_method": {"known_error": "In our tests on 19 halides to which it gave over 6 eV, HSE06 was 2 eV narrower than the measured gap on average."}}, "run_times": {"this_property": ["HSE06 single point with band energies, 2 runs (9 atoms, 4×4×4 k-mesh, bands at 2 k-points): 17 to 26 s each on 16 vCPUs (Intel Xeon).", "HSE06+SOC single point with band energies (9 atoms, 4×4×4 k-mesh, bands at 2 k-points): 4.2 min on 32 vCPUs (Intel Xeon).", "Together these used 2.4 vCPU-hours."]}}